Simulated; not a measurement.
{"formula": "SrAl2O4", "space_group": "P6_3", "property": "spontaneous polarisation and its reversal", "method": {"name": "r²SCAN, by the Berry phase along a path from a relaxed non-polar structure, at 0 K", "program": "The DFT code, with our own scripts for that structure, the path, the branch and the barrier", "known_error": "In our tests on 22 ferroelectric phases, the polarisation at 0 K was typically 28% from the one measured at finite temperature and usually too high, by half or more in all five with barriers under 5 meV per atom. At worst it was 6.6 times the measured one in SrBi₂Ta₂O₉ and 3.5 times in Sn₂P₂S₆, or 1.9 and 2.3 times other published values, which we took up only after seeing those misses. No measurement tests the barrier or the field."}, "notes": ["The polarisation is the change from the reference, a non-polar structure halfway to the reversed crystal, on the one branch that the Berry phase follows over 7 points of a path from there to the crystal, which are interpolated and not relaxed. It is the charge that this route carries, and one that moves other atoms, or turns whole molecules, can give another size or the opposite sign.", "The reference was relaxed with its symmetry held, and is given with its own axes, origin and order of sites.", "The reference is the top of the path. Another route could be easier.", "The ideal field comes from the path's steepest slope of the energy against the polarisation, with the whole crystal turning over at once. Real crystals switch at far lower fields, by moving the walls between domains, if they don't break down first.", "The remaining notes are on the crystal's structure and ground state.", "A real form can lie above another if it is made at high pressure or temperature. DFT can also misrank two forms, as r²SCAN puts rutile above anatase, and hcp Co above bcc.", "The gap in r²SCAN is typically 20 to 30% too narrow, by our tests."], "caution": "The crystal's structure or ground state is in some doubt; see the notes after the results.", "structure": {"cell": {"a": 8.903, "c": 8.402}, "sites": [["Sr", "2a", 0, 0, 0], ["Sr", "2b", "1/3", "2/3", 0.0166], ["Sr", "2b", "1/3", "2/3", 0.4787], ["Al", "6c", 0.016, 0.3392, 0.3125], ["Al", "6c", 0.02, 0.3364, 0.7049], ["O", "6c", 0.0937, 0.5515, 0.2401], ["O", "6c", 0.0945, 0.3676, 0.5083], ["O", "6c", 0.1112, 0.2309, 0.2207], ["O", "6c", 0.2083, 0.4183, 0.8214]], "relaxed_in": "r²SCAN", "starting_structure": "a calculated one from the Materials Project"}, "values": {"spontaneous_polarisation_μC_per_cm2": 4.3, "switching_barrier_upper_bound_meV_per_atom": 3.0, "polar_well_depth_upper_bound_meV_per_atom": 3.0, "ideal_switching_field_upper_bound_MV_per_cm": 12.4, "its_components_along_the_axes_μC_per_cm2": {"c": -4.3}, "quanta_between_branches_μC_per_cm2": {"c": 23.3}, "shifts_along_the_polarisation_Å": {"Sr1": 0.06, "Sr2": 0.01, "Sr3": 0.23, "Al1": 0.01, "Al2": 0.02, "O1": 0.02, "O2": 0.02, "O3": 0.06, "O4": -0.09}, "reference_band_gap_eV": 4.76, "reference_energy_above_the_crystal_meV_per_atom": 3.0, "reference_structure": {"space_group": "P321", "cell": {"a": 8.904, "c": 8.411}, "sites": [["Sr", "1a", 0, 0, 0], ["Sr", "1b", 0, 0, 0.5], ["Sr", "2d", "1/3", "2/3", 0.0082], ["Sr", "2d", "1/3", "2/3", 0.4856], ["Al", "6g", 0.0021, 0.3533, 0.1947], ["Al", "6g", 0.0051, 0.6798, 0.6985], ["O", "3e", 0.4231, 0, 0], ["O", "3f", 0.7331, 0, 0.5], ["O", "6g", 0.0958, 0.5443, 0.6961], ["O", "6g", 0.1201, 0.2462, 0.7961], ["O", "6g", 0.2124, 0.7772, 0.2384]]}}, "ground_state": {"method": "r²SCAN", "program": "dft", "energy_above_hull_meV_per_atom": 7, "magnetic_order": "none"}, "notes_on_the_results": {"notes": ["The shifts of the crystal's sites run from the reference to the crystal, and are measured from the mean of the O atoms. The largest shift in any direction is 0.46 Å, of O.", "The path has a gap at every point that was calculated.", "Another reference, in space group P6_322, lies 37.6 meV per atom above the crystal. Its unrelaxed path's barrier is 37.6 meV per atom. It gives the same polarisation.", "The remaining notes are on the crystal's structure and ground state.", "The crystal lies 7 meV per atom above another structure of this formula, a measured one (COD 2002284) in space group P2_1."]}, "run_times": {"this_property": ["The learned potential PET-OMat, screening of polarisation-switching paths (42 atoms, 2 paths): 14 s on 4 vCPUs (Intel Xeon).", "r²SCAN relaxation, 3 runs (42 atoms): from 2.2 min (18 k-points, 7 steps) to 3.3 min (3×3×3 k-mesh, 6 steps) on 4 vCPUs, summing to 7.8 min.", "r²SCAN relaxation (42 atoms, 5×5×5 k-mesh, 2 steps): 27 s on 16 vCPUs (AMD EPYC).", "r²SCAN single point, 2 runs: 14 s (14 atoms, 320 k-points) and 46 s (42 atoms, 5×5×5 k-mesh) on 4 vCPUs (Intel Xeon).", "r²SCAN single point with band energies (42 atoms, 18 k-points, bands at 50 k-points): 34 s on 16 vCPUs (AMD EPYC).", "r²SCAN single point with band energies, 4 runs: from 6 s (14 atoms, 75 k-points, bands at 19 k-points) to 31 s (42 atoms, 18 k-points, bands at 4 k-points) on 4 vCPUs, summing to 60 s.", "r²SCAN single point with Berry-phase polarisation, 13 runs (42 atoms, 3×3×3 k-mesh): 70 s to 3.8 min each on 4 vCPUs, summing to 23 min.", "Together these used 2.5 vCPU-hours."]}}